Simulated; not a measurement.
{"formula": "LaCF", "space_group": "C2/m", "property": "electric field gradients and quadrupole couplings", "method": {"name": "r²SCAN", "program": "dft", "known_error": "In our tests on 74 crystals, 83 quadrupole couplings of various elements lay typically 10% from the measured ones, and within 25% four times in five, though small ones can be far off."}, "notes": ["The gradients are for atoms at rest. Vzz is the tensor's principal value of largest size. A coupling is the size of eQVzz/h, for the isotope's tabulated quadrupole moment Q (Stone, IAEA, INDC(NDS)-0833, 2021)."], "caution": "Some of these results are doubtful; see the notes after them.", "values": {"sites": {"La": {"Vzz_1e21_V_per_m2": -6.57, "asymmetry": 0.47, "Vzz_axis": "towards a neighbouring C", "isotope": "139La", "quadrupole_coupling_size_MHz": 32.7, "highest_NQR_line_MHz": 6.85}, "C": {"Vzz_1e21_V_per_m2": -4.62, "asymmetry": 0.0}, "F": {"Vzz_1e21_V_per_m2": 0.84, "asymmetry": 0.26}}}, "structure": {"cell": {"a": 7.171, "b": 4.001, "c": 6.983, "beta": 96.69}, "sites": [["La", "4i", 0.1508, 0, 0.2327], ["C", "4i", 0.4299, 0, 0.0545], ["F", "4i", 0.1823, 0, 0.6037]], "relaxed_in": "r²SCAN", "starting_structure": "a calculated one from the Open Quantum Materials Database"}, "ground_state": {"method": "r²SCAN", "program": "dft", "energy_above_hull_meV_per_atom": 0, "magnetic_order": "none"}, "notes_on_the_results": {"notes": ["At C and F, a coarser mesh of k-points may change the gradient by up to a quarter, or by 0.04 × 10²¹ V/m² where it is small."]}, "run_times": {"this_property": ["r²SCAN single point with electric field gradients, 2 runs (6 atoms): 11 s (2,048 k-points) and 17 s (4,000 k-points) on 16 vCPUs (AMD EPYC)."]}}